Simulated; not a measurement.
{"formula": "Rb2NpPuSe4", "space_group": "P2/m", "property": "magnetic ground state among collinear orders", "method": {"name": "r²SCAN+rVV10", "program": "dft", "known_error": "On compounds of Ce, Yb and the actinides in our tests, it told rightly whether a magnet has a net moment or is an antiferromagnet in 29 of 41, and gave moments to 30 of 43 that have no magnetic order."}, "notes": ["The moments are spins alone, and a site's is that within a sphere whose radius is about 0.4 of its atom's shortest bond.", "A label such as Se1 counts that element's sites, in the structure's order.", "The values with spin–orbit coupling rest on a further run, with no atom moved and the spins started along c. All the others leave it out. A small change in an actinide's spin doesn't show that the coupling matters little.", "A partly filled 5f shell has several states in r²SCAN, and a calculation can end in one that is up to 0.1 eV per atom above the lowest, with another gap and another ranking of the magnetic orders.", "The moments on neptunium and plutonium are the spins alone, without the orbital moment, which opposes the spin and is usually as large or larger. The real moments on neptunium and plutonium, and their order, may be quite different, or they may vanish. With five 5f electrons plutonium's real moment is about 1 μB at most, and with six it is zero, so a larger spin here doesn't mean a larger real moment.", "r²SCAN puts the filled 5f levels of neptunium and plutonium too high and the empty ones too low, so the real gap may be much wider than r²SCAN's.", "With spin–orbit coupling a gap in r²SCAN+rVV10 is usually too narrow, so it needn't be nearer the real one than the gap without."], "caution": "Some of these results are doubtful; see the notes after them.", "values": {"magnetic_order": "ferromagnetic", "net_moment_μB_per_formula_unit": 9.0, "magnetisation_T": 0.41, "site_moments_μB": {"Np": 3.73, "Pu": 4.87, "Se1": -0.05, "Se2": -0.06}, "with_spin_orbit": {"sizes_of_spin_moments_μB": {"Np": 3.58, "Pu": 4.69}, "net_spin_moment_μB_per_formula_unit": 8.72}, "without_it_on_the_same_k_points": {"sizes_of_spin_moments_μB": {"Np": 3.73, "Pu": 4.87}, "net_spin_moment_μB_per_formula_unit": 9.0}}, "structure": {"cell": {"a": 7.46, "b": 4.345, "c": 8.261, "beta": 107.7}, "sites": [["Rb", "1a", 0, 0, 0], ["Rb", "1e", 0.5, 0.5, 0], ["Np", "1f", 0, 0.5, 0.5], ["Pu", "1g", 0.5, 0, 0.5], ["Se", "2m", 0.2339, 0, 0.7006], ["Se", "2n", 0.2674, 0.5, 0.3002]], "relaxed_in": "r²SCAN+rVV10", "starting_structure": "a calculated one from the Alexandria database"}, "ground_state": {"method": "r²SCAN+rVV10", "program": "dft", "energy_above_hull_meV_per_atom": 0}, "notes_on_the_results": {"notes": ["By their coarse meshes of k-points, the list's energies can be several meV off.", "This is the lowest state found from ten collinear starts. The list's distances and energies, per Np or Pu atom, are from rougher runs with fewer k-points, on the structure relaxed from parallel spins. With the full k-points, and relaxed only where that promised a gain, the best other state lies 15.1 meV per Np or Pu atom higher. The gap depends on the magnetic order: on the k-points of the final runs in r²SCAN+rVV10, an order with opposed spins at +15.1 meV per Np or Pu atom has a gap about 0.5 eV wider than the given order's. The list leaves out further states, from +9.3 up. In the list, the state at +118 is a metal."]}}